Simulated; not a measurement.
{"formula": "Ba3Sc2(PO4)4", "space_group": "P2_1/c", "property": "band gap under pressure", "method": {"name": "r²SCAN, from cells of slightly less and more volume with the shape and atoms relaxed, at 0 K", "program": "dft", "known_error": "In our tests of r²SCAN on nine mostly stiff crystals without moments, the gap's dE/d ln V was on average 1.0 eV from the measured one and its dE/dP 7 meV per GPa, though a soft crystal's error per GPa can be many times that."}, "notes": ["The remaining notes are on the crystal's structure and ground state.", "The gap in r²SCAN is typically 20 to 30% too narrow, by our tests."], "structure": {"cell": {"a": 8.897, "b": 9.665, "c": 9.151, "beta": 115.1}, "sites": [["Ba", "2a", 0, 0, 0], ["Ba", "4e", 0.2701, 0.1701, 0.451], ["Sc", "4e", 0.2567, 0.6251, 0.2613], ["P", "4e", 0.0345, 0.6392, 0.8563], ["P", "4e", 0.4133, 0.5861, 0.6846], ["O", "4e", 0.0459, 0.0006, 0.7254], ["O", "4e", 0.0852, 0.7123, 0.7334], ["O", "4e", 0.0911, 0.2314, 0.6175], ["O", "4e", 0.1857, 0.6016, 0.0125], ["O", "4e", 0.3081, 0.6131, 0.5038], ["O", "4e", 0.329, 0.0275, 0.2386], ["O", "4e", 0.4074, 0.0465, 0.7835], ["O", "4e", 0.4295, 0.721, 0.7831]], "relaxed_in": "r²SCAN", "starting_structure": "a guess, made by putting other elements into another crystal's structure, and relaxing or resizing it with learned potentials"}, "values": {"gap_slope_with_pressure_meV_per_GPa": 67.0, "gap_slope_with_log_volume_eV": -3.59, "least_direct_gap_slope_with_log_volume_eV": -3.59, "hydrostatic_bulk_modulus_GPa": 53.5}, "ground_state": {"method": "r²SCAN", "program": "dft", "energy_above_hull_meV_per_atom": 0, "band_gap_eV": 5.46, "magnetic_order": "none"}, "notes_on_the_results": {"notes": ["With 2% less and more volume (steps of 0.02 in ln V), and the shape and atoms relaxed, the pressure changes by +1.00 and −1.14 GPa, which is a bulk modulus of 53.5 GPa. Each 1% of volume changes a by 0.51%, b by 0.37% and c by 0.23%, and the angles too.", "The r²SCAN gap changes by +63 meV when squeezed and by −80 meV when stretched, so dE/d ln V is −3.59 eV and dE/dP is 67.0 meV per GPa.", "The gap stays direct, so the least direct gap has nearly the same slope."]}, "run_times": {"this_property": ["r²SCAN relaxation in a fixed cell, 9 runs (50 atoms, 60 k-points): from 71 s to 2.1 min (both of those: 5 steps) on 16 vCPUs (Intel Xeon), summing to 14 min.", "r²SCAN single point with band energies, 3 runs (50 atoms, 16 k-points, bands at 56 k-points): 39 to 46 s each on 16 vCPUs (Intel Xeon), summing to 2.2 min.", "Together these used 4.2 vCPU-hours."]}}